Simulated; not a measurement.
{"property": "charge levels of a point defect", "host": "β-Si₃N₄", "formula": "Si3N4", "space_group": "P6_3/m", "defect": "Ti on a site of Si", "symbol": "Ti_Si", "method": "The defects' values and the gaps are calculated by DFT, and not measured. The main ones are the hybrid HSE06's, with PBE0's and r²SCAN's beside them where those were obtained. The program is the DFT code, a plane-wave PAW code, at 420 eV, with one mean-value k-point in each supercell. In every functional the cell is held at r²SCAN's lattice, and the host's sites and the distances between them are r²SCAN's. At each charge r²SCAN relaxed many starts in the small cell (sites, bonds made or broken, spins and random moves), and the best of those in the main cell. HSE06 then relaxed the best few at the charges that might be stable, with further starts where a carrier might settle on one atom. PBE0, whose gap is wider, relaxed HSE06's lowest states again. Charged cells have Kumagai and Oba's correction (Phys. Rev. B 89, 195205), by our own code, with the static permittivity. Band edges are the perfect crystal's in the same functional, a hybrid's from a coarse mesh plus r²SCAN's change to a fine one, and they aren't shifted to the measured gap. As a check of the size, r²SCAN's lowest structures were relaxed again in the large cell. There is no spin–orbit coupling, dispersion term or vibrational energy. Each run's spin is collinear and fixed. Open shells with no net spin were tried only on dangling bonds in a covalent crystal, or where some moments had turned over by themselves. Holes on separate anions were mostly tried only with parallel spins, so their net spin is undecided.", "known_error": "Against 60 measured levels of pairs, most of them in Si and none a deep one in an oxide, this method's HSE06 missed by 0.09 eV on average and by at most 0.42, so close levels or spins may be in the wrong order, and 14 of the 60 came out metastable or at or beyond a band's edge. Against 18 measured binding energies HSE06 missed by 0.21 eV on average and by at most 0.74, nearly always binding too strongly. Other functionals' values weren't checked against measurements. Levels in wide-gap oxides and nitrides are probably less sure, since they move with the share of exact exchange. The large cell moved about 95% of r²SCAN's levels and bindings by 0.09 eV or less, though it tends to move a layered host's further. Searching 61 defects again, with three times the random moves, found a lower state in HSE06 for 5 of them, by 0.2 to 0.5 eV, and at 7 of 183 stable charges.", "definitions": "Each charge has the lowest sites, shape and spin that were found for it, so a level may join states on unlike sites. Levels are thermodynamic. Stable charges, structures and unlabelled values are HSE06's. A level at or just beyond an edge is of a localised state, and may lie inside the real gap, above all where HSE06's is too narrow. Another functional's values are for the same charges, from its own valence band, and may lie outside its own gap. They're left out where no such state was obtained in it, or its lowest isn't counted. A state isn't counted if a carrier has over 30% of its weight spread on the far half of the atoms, so shallow, hydrogen-like levels are missing, and such a donor or acceptor shows as charged across the gap. Nor is one in which the host breaks down at an extreme charge, by joining its anions with more holes than the parts bring or by further atoms leaving their sites, though most that have a milder charge's shape do count, as do most pairs with v_O at +2. Such states weren't searched in full. A state's energy is its cell's less the perfect cell's, with its electrons exchanged at the valence band's top and no reservoir for its atoms. Its nearest atoms are in Å from its middle. An atom's moment is the spin in its share of the cell, which can be a neighbour's dangling bond's. A small v is a vacancy.", "notes_with_values_in_HSE06_unless_they_name_another_method": [], "band_gap_eV": {"HSE06": 5.78, "PBE0": 6.54, "r2SCAN": 4.99}, "stable_charges_in_HSE06": [0, -1, -2], "charge_transition_levels": [{"transition": "(0/-1)", "above_valence_band_eV": {"HSE06": 3.6, "PBE0": 3.98, "r2SCAN": 3.22, "r2SCAN_in_the_large_cell": 3.24}, "below_conduction_band_in_HSE06_eV": 2.18}, {"transition": "(-1/-2)", "above_valence_band_eV": {"HSE06": 5.4, "PBE0": 5.79, "r2SCAN": 4.75, "r2SCAN_in_the_large_cell": 4.78}, "below_conduction_band_in_HSE06_eV": 0.38}], "states": [{"method": "HSE06", "charge": 1, "stable_for_fermi_levels_eV": null, "net_spin_μB": 1, "structure": "One Ti lies on a 4-fold site of Si, with 4 N at 1.85 to 1.96 Å. Its largest moments, in μB, are 0.57 on N.", "energy_eV": {"HSE06": -1862.423}, "of_which_Kumagai_Oba_correction_eV": 0.266}, {"method": "HSE06", "charge": 0, "stable_for_fermi_levels_eV": [0.0, 3.6], "net_spin_μB": 0, "structure": "One Ti lies on a 4-fold site of Si, with 4 N at 1.87 to 1.88 Å.", "energy_eV": {"HSE06": -1862.619}, "of_which_Kumagai_Oba_correction_eV": 0, "nearest_atoms": ["Ti 0.00 0.00 0.00", "N 1.44 -1.19 0.00", "N -0.05 0.96 -1.60", "N -0.05 0.96 1.60", "N -1.50 -1.12 0.00"]}, {"method": "HSE06", "charge": -1, "stable_for_fermi_levels_eV": [3.6, 5.4], "net_spin_μB": 1, "structure": "One Ti lies on a 4-fold site of Si, with 4 N at 1.93 to 1.99 Å. Its largest moments, in μB, are 0.83 on Ti.", "energy_eV": {"HSE06": -1859.02}, "of_which_Kumagai_Oba_correction_eV": 0.148, "nearest_atoms": ["Ti 0.00 0.00 0.00", "N 0.75 0.55 1.69", "N 0.75 0.55 -1.69", "N -0.40 -1.89 0.00", "N -1.82 0.79 0.00"]}, {"method": "HSE06", "charge": -2, "stable_for_fermi_levels_eV": [5.4, 5.78], "net_spin_μB": 2, "structure": "One Ti lies 0.35 Å from a 4-fold site of Si, with 5 N at 1.96 to 2.67 Å. Its largest moments, in μB, are 1.46 on Ti.", "energy_eV": {"HSE06": -1853.623}, "of_which_Kumagai_Oba_correction_eV": 0.718, "nearest_atoms": ["Ti 0.00 0.00 0.00", "N -1.92 -0.44 -0.01", "N 0.96 -0.15 1.75", "N 0.96 -0.15 -1.76", "N -0.22 2.11 0.00"], "next_state_found": {"method": "HSE06", "higher_by_eV": {"HSE06": 0.19}, "net_spin_μB": 0, "structure": "One Ti lies 0.37 Å from a 4-fold site of Si, with 5 N at 1.91 to 2.75 Å."}}, {"method": "HSE06", "charge": -3, "stable_for_fermi_levels_eV": null, "net_spin_μB": 1, "structure": "One Ti lies 0.39 Å from a 4-fold site of Si, with 5 N at 1.97 to 2.71 Å. Its largest moments, in μB, are 0.86 on Ti.", "energy_eV": {"HSE06": -1847.584}, "of_which_Kumagai_Oba_correction_eV": 1.661}, {"method": "HSE06", "charge": -4, "stable_for_fermi_levels_eV": null, "net_spin_μB": 0, "structure": "One Ti lies 0.50 Å from a 4-fold site of Si, with 4 N at 1.98 to 2.22 Å and 2 Si at 2.53 to 2.55 Å. Of the host's other atoms, these have drawn together: Si–Si from 3.00 to 2.41 Å. Of the host's other atoms, these have drawn apart: Si–N from 1.73 to 2.69 Å.", "energy_eV": {"HSE06": -1841.425}, "of_which_Kumagai_Oba_correction_eV": 2.99}], "search": {"charges_tried": [-4, -3, -2, -1, 0, 1, 2], "r2SCAN_relaxations_in_the_small_cell": 408, "r2SCAN_relaxations_in_the_main_cell": 31, "HSE06_relaxations": 15}, "host_crystal": {"lattice": "relaxed in r²SCAN", "primitive_cell_Å": ["0.0000 0.0000 -2.9056", "3.8027 -6.5865 0.0000", "-7.6055 0.0000 0.0000"], "atoms_Å": ["Si -4.0126 -3.9121 -2.1792", "Si 0.2099 -2.6744 -0.7264", "Si 1.3817 -5.4311 -0.7264", "Si -5.1844 -1.1554 -2.1792", "Si -2.2112 -1.5190 -2.1792", "Si -1.5916 -5.0676 -0.7264", "N -3.8027 -2.1955 -2.1792", "N 0.0000 -4.3910 -0.7264", "N -2.4278 -4.6168 -2.1792", "N -1.3750 -1.9697 -0.7264", "N -4.8211 -4.4109 -0.7264", "N 1.0184 -2.1756 -2.1792", "N 1.4094 -6.3806 -2.1792", "N -5.2121 -0.2059 -0.7264"], "static_permittivity_in_r2SCAN_xx_yy_zz": [7.7, 7.7, 7.7], "supercells": {"small": {"atoms": 84, "nearest_image_Å": 9.6}, "main": {"atoms": 168, "nearest_image_Å": 13.2, "matrix": [[0, 2, 1], [0, 1, -1], [-4, -1, 0]], "k_point": [0.105, -0.188, -0.292]}, "large": {"atoms": 336, "nearest_image_Å": 16.3}}}, "run_times": ["search of many r²SCAN relaxations, four at a time, in the small cell, 7 runs (84 atoms): 362 to 1,736 s each on 16 vCPUs (AMD EPYC).", "r²SCAN relaxation, in the main cell, 32 runs: 44 to 235 s each on 8 vCPUs (AMD EPYC).", "HSE06 band edges, in the primitive cell (14 atoms): 13 s on 32 vCPUs (AMD EPYC).", "r²SCAN band edges, in the primitive cell, 2 runs (14 atoms): 4 to 16 s each on 32 vCPUs (AMD EPYC).", "HSE06 relaxation, in the main cell, 16 runs: 5 to 19 s each on one H100.", "r²SCAN relaxation, in the large cell: 35 s on 32 vCPUs (AMD EPYC).", "r²SCAN relaxation, in the large cell, 5 runs: 5 to 11 s each on one H100.", "PBE0 relaxation, in the main cell, 7 runs: 5 to 10 s each on one H100.", "PBE0 band edges, in the primitive cell (14 atoms): 11 s on 32 vCPUs (AMD EPYC)."]}